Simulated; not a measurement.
{"formula": "Rb2CdTiS4", "space_group": "Pmmn", "property": "spin–orbit splittings at the band edges", "method": {"name": "r²SCAN with spin–orbit coupling", "program": "dft", "known_error": "In our tests on 11 semiconductors with no atom heavier than tellurium, r²SCAN's split-off energies were typically 5% under the measured ones (in Carrier and Wei, arXiv:cond-mat/0403409), while its gaps are usually too narrow, and its spin splittings have had only one test against measurement (Sakano et al., arXiv:1205.3005)."}, "notes": ["The bands, and so the gap, were made self-consistent with spin–orbit coupling, with no atom moved.", "The crystal has an inversion, which with time reversal keeps every level twofold, so no band's spins are split.", "Coordinates of k are in the reciprocal axes of the conventional cell.", "The remaining notes are on the crystal's structure and ground state.", "The gap in r²SCAN+rVV10 is typically 20 to 30% too narrow, by our tests."], "structure": {"origin_choice": 2, "cell": {"a": 7.281, "b": 8.027, "c": 8.15}, "sites": [["Rb", "4e", 0.25, 0.5045, 0.2493], ["Cd", "2a", 0.25, 0.25, 0.8051], ["Ti", "2b", 0.25, 0.75, 0.8164], ["S", "4e", 0.25, 0.5191, 0.6514], ["S", "4f", 0.5062, 0.25, 0.0194]], "relaxed_in": "r²SCAN+rVV10", "starting_structure": "a calculated one from the Alexandria database"}, "values": {"r²SCAN_gap_without_the_coupling_eV": 2.11, "r²SCAN_gap_with_the_coupling_eV": 2.11, "valence_top_at": "Γ", "conduction_bottom_at": "zone-boundary point k = (0, 0, 0.5)", "valence_spin_splitting_meV": 0, "valence_spin_splitting_coefficient_α_eV_Å": 0, "conduction_spin_splitting_meV": 0, "conduction_spin_splitting_coefficient_α_eV_Å": 0}, "ground_state": {"method": "r²SCAN+rVV10", "program": "dft", "energy_above_hull_meV_per_atom": 83, "magnetic_order": "none"}, "notes_on_the_results": {"notes": ["Without the coupling, neither edge is a threefold level that lies clear of the other bands, so no split-off energy is given.", "The remaining notes are on the crystal's structure and ground state.", "The crystal's relaxation began in space group Pmn2_1 with 16 atoms in the primitive cell, and ended within 0.03 Å of the higher symmetry of space group Pmmn."]}, "run_times": {"this_property": ["r²SCAN single point, 2 runs (16 atoms): 23 s (24 k-points) and 35 s (96 k-points) on 4 vCPUs (Intel Xeon).", "r²SCAN single point with band energies (16 atoms, 24 k-points, bands at 58 k-points): 15 s on 16 vCPUs (Intel Xeon).", "r²SCAN single point with band energies, 2 runs (16 atoms, 24 k-points): 24 s (bands at 15 k-points) and 29 s (bands at 7 k-points) on 4 vCPUs (Intel Xeon).", "r²SCAN+SOC single point with band energies (16 atoms, 24 k-points, with a search for the band edges over many further k-points): 11 s on 16 vCPUs (AMD EPYC).", "Together these used 14 vCPU-minutes."]}}